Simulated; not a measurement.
{"formula": "LaNb2Ga4", "space_group": "I4/mmm", "property": "electric field gradients and quadrupole couplings", "method": {"name": "r²SCAN", "program": "dft", "known_error": "In our tests on 74 crystals, 83 quadrupole couplings of various elements lay typically 10% from the measured ones, and within 25% four times in five, though small ones can be far off."}, "notes": ["The gradients are for atoms at rest. Vzz is the tensor's principal value of largest size. A coupling is the size of eQVzz/h, for the isotope's tabulated quadrupole moment Q (Stone, IAEA, INDC(NDS)-0833, 2021)."], "caution": "Some of these results are doubtful; see the notes after them.", "values": {"sites": {"La": {"Vzz_1e21_V_per_m2": 9.44, "asymmetry": 0.0, "isotope": "139La", "quadrupole_coupling_size_MHz": 47.0, "highest_NQR_line_MHz": 10.1}, "Nb": {"Vzz_1e21_V_per_m2": -8.11, "asymmetry": 0.0, "isotope": "93Nb", "quadrupole_coupling_size_MHz": 62.8, "highest_NQR_line_MHz": 10.5}, "Ga": {"Vzz_1e21_V_per_m2": -7.39, "asymmetry": 0.12, "Vzz_axis": "at right angles to c", "isotope": "69Ga", "quadrupole_coupling_size_MHz": 30.6, "highest_NQR_line_MHz": 15.3}}}, "structure": {"cell": {"a": 6.877, "c": 5.603}, "sites": [["La", "2a", 0, 0, 0], ["Nb", "4d", 0, 0.5, 0.25], ["Ga", "8h", 0.3078, 0.3078, 0]], "relaxed_in": "r²SCAN", "starting_structure": "a calculated one from the Alexandria database"}, "ground_state": {"method": "r²SCAN", "program": "dft", "energy_above_hull_meV_per_atom": 115, "magnetic_order": "none"}, "notes_on_the_results": {"notes": ["Among the atoms of Ga, Vzz lies along 2 different directions.", "By Löwdin's projections, Ga's p orbital along the axis of Vzz holds 0.85 electrons, and the two across it 0.69 each on average. These counts move charge from anions to cations, so they compare only between sites with like neighbours, and to about 0.03 electron. In our tests an imbalance of under 0.2 electron followed the gradient poorly.", "At La and Nb, a coarser mesh of k-points may change the gradient by up to a quarter, or by 0.04 × 10²¹ V/m² where it is small."]}, "run_times": {"this_property": ["r²SCAN single point with electric field gradients (7 atoms, 2,880 k-points): 10 s on 16 vCPUs (AMD EPYC).", "r²SCAN single point with electric field gradients (7 atoms, 1,372 k-points): 16 s on 4 vCPUs (AMD EPYC).", "r²SCAN single point (7 atoms, 9×9×9 k-mesh): 16 s on 4 vCPUs (AMD EPYC).", "Together these used 4.8 vCPU-minutes."]}}